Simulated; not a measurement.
{"formula": "MgCoAs", "space_group": "Pnma", "property": "magnetocrystalline anisotropy and orbital moments", "method": {"name": "r²SCAN with spin–orbit coupling, in the projected form, by second variation, summed by tetrahedra, without the spins' canting", "program": "dft", "known_error": "On 20 ferromagnetic metals in our tests, given their measured structures and orders, it had the measured easy direction for 16 and the anisotropy constant within a factor of two for 10, but another order can reverse its sign. r²SCAN has no unique form for spins that can tilt. On 60 random magnets with small cells, in the DFT code but with smearing, older PAW data and coarser k-meshes, the spin–orbit part in its multicollinear form, which we trust less, differed from the projected form's by a median of 21%, and had the other sign for 6."}, "notes": ["The anisotropy is for 0 K, and includes the dipolar energy. We haven't tested the orbital moments against measurements.", "The remaining notes are on the crystal's structure and ground state.", "r²SCAN puts the magnetic metals Cr, Fe and Co too low in energy beside many of their compounds, so one that has been made can seem unstable, most of all where that element is among its competing phases.", "r²SCAN can give a metal moments that are too large, or that the real one lacks, and can choose the wrong order."], "caution": "The crystal's structure or ground state is in some doubt; see the notes after the results.", "structure": {"cell": {"a": 6.461, "b": 3.953, "c": 6.887}, "sites": [["Mg", "4c", 0.0045, 0.25, 0.1832], ["Co", "4c", 0.144, 0.25, 0.5558], ["As", "4c", 0.2829, 0.25, 0.8808]], "relaxed_in": "r²SCAN", "starting_structure": "a calculated one from the Alexandria database"}, "values": {"anisotropy_constant_MJ_per_m3": 0.11, "anisotropy_energy_meV_per_magnetic_atom": 0.031, "easy_axis": "a", "hard_axis": "c", "direction_is_clear_of_the_k_point_error": true, "orbital_moments_μB": {"spins along a": {"Co": 0.047}, "spins along b": {"Co": 0.047}}}, "ground_state": {"method": "r²SCAN", "program": "dft", "energy_above_hull_meV_per_atom": 131, "magnetic_order": "antiferromagnetic"}, "notes_on_the_results": {"notes": ["In the calculated order, spins are parallel out to 3.95 Å, and opposed in all of the Co–Co pairs at 4.20 Å and in none at 5.07 Å. The real crystal's pattern can be another.", "Spin–orbit coupling is added to the collinear state by second variation. In r²SCAN the spin moments within atomic spheres are Co ±0.90 μB.", "The easiest direction is a. Spins along b cost 0.0305 meV per magnetic atom more, and along c, the hardest, 0.0758. The barrier between the first two is K = 0.111 MJ/m³, to within about 0.031 from the k-points and how they are summed.", "In meV per magnetic atom, the energy along b less that along a is made of +0.0283 from spin–orbit coupling in second variation with smearing, +0.0042 from removing the smearing and −0.0020 from the dipolar fields between the atoms (without a sample's shape). Half the change in each element's spin–orbit energy is Mg +0.0004, Co +0.0136, As +0.0147. That splits what two elements cause together equally between them, and would add up to the first part if second order were exact.", "Orbital moments are means over a site's atoms, projected on orthogonalised (Löwdin) atomic orbitals, in second variation, and positive where parallel to the atom's spin.", "The dipolar part is summed over the spin density of the run without spin–orbit coupling. It leaves out each atom's field on itself, taking an atom to be all the points that lie nearest to it. With touching spheres as the atoms, it would be −0.0021 meV per magnetic atom, in place of −0.0020.", "In its projected form, r²SCAN sees the spin density only along the direction that is being tested, so a tilt of the spins away from that direction has no exchange field. Symmetry lets the spins cant when they lie along some of these directions. The projected form leaves out the energy of that canting, which can exceed the whole anisotropy, and reverse its sign.", "The finest k-mesh has 2,000 points. The directions' energies are summed on it by tetrahedra, which have no smearing but converge more slowly with the k-mesh. The density, the spin and orbital moments and the elements' shares have a Gaussian smearing of 0.1 eV. The PAW data and the cutoff, of 561 eV, are the defaults of the DFT code.", "The remaining notes are on the crystal's structure and ground state.", "Another structure of this formula, one from Alexandria in space group P4/nmm, lies 26 meV per atom below the crystal."]}, "run_times": {"this_property": ["r²SCAN single point (12 atoms, 250 k-points, spin-polarised): 64 s on 8 vCPUs (Intel Xeon).", "NumPy and SciPy, dipolar sum over the spin density: 8 s on 8 vCPUs (Intel Xeon).", "r²SCAN single point with force-theorem magnetic anisotropy, continued from the converged state (12 atoms, 250 k-points, 2,000-point k-mesh for the non-self-consistent bands, spin-polarised): 9.5 min on 8 vCPUs (Intel Xeon).", "Together these used 86 vCPU-minutes."]}}